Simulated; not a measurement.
{"formula": "Cr3O4", "space_group": "I4_1/amd", "property": "effective masses", "method": {"name": "r²SCAN+U without spin–orbit coupling or phonons, as the bare bands' conductivity masses, averaged over each edge's carriers at 300 K", "program": "The DFT code and BoltzTraP2 26.3.1", "known_error": "We have no test on magnets, whose masses depend strongly on the functional and the U."}, "notes": ["A carrier's mass is the harmonic mean over directions.", "The distance to the next band is the least at one k-point, among the states within 0.1 eV of the edge.", "The moments are held in their order, which a real crystal may have lost at 300 K. Another order, even of nearly the same energy, can halve or double a heavy mass.", "These masses can depend strongly on the U, and with the same U two codes differed by a quarter in one of our tests. Real carriers in such a crystal may hop as small polarons, which are left out.", "Coordinates of k are in the reciprocal axes of the conventional cell.", "The remaining notes are on the crystal's structure and ground state.", "In our tests on oxides, the gap in r²SCAN with a U missed measured ones by 0.5 eV on average, and was about as often too wide as too narrow.", "r²SCAN+U can choose the wrong magnetic order, or give one to a crystal that really has none."], "caution": "Some of these results are doubtful; see the notes after them.", "structure": {"origin_choice": 2, "cell": {"a": 6.201, "c": 7.571}, "sites": [["Cr", "4a", 0, 0.75, 0.125], ["Cr", "8d", 0, 0, 0.5], ["O", "16h", 0, 0.0443, 0.2391]], "relaxed_in": "r²SCAN+U (U = 1 eV on Cr)", "starting_structure": "a calculated one from the Open Quantum Materials Database"}, "values": {"electron_mass_mₑ": 1.4, "electron_masses_by_direction_mₑ": {"in the ab plane": 2.5, "along c": 0.73}, "electron_density_of_states_mass_mₑ": 1.5, "effective_density_of_conduction_states_at_300_K_per_cm3": 4.7e+19, "conduction_bottom_at": "zone-boundary point k = (0, 0, 1)", "distance_to_the_next_conduction_band_of_its_spin_eV": 0.35, "hole_mass_mₑ": 3.0, "hole_masses_by_direction_mₑ": {"in the ab plane": 2.5, "along c": 4.7}, "hole_density_of_states_mass_mₑ": 8.5, "effective_density_of_valence_states_at_300_K_per_cm3": 6.2e+20, "valence_top_at": "near k = (0.1, 0, 0.38)", "distance_to_the_next_valence_band_of_its_spin_eV": 0.05}, "ground_state": {"method": "r²SCAN+U", "program": "dft", "energy_above_hull_meV_per_atom": 81, "magnetic_order": "antiferromagnetic", "kind_of_order_is_decided_in_this_method": false}, "notes_on_the_results": {"notes": ["The gap of these bands, 1.42 eV, is well under HSE06's, 2.75, but HSE06 can overstate the gaps of such compounds, so either may be the nearer.", "The remaining notes are on the crystal's structure and ground state.", "The lowest calculated mixture of competing phases rests on the fitted energy of Cr, with which that metal's compounds are usually off by 0.1 eV for each of its atoms, and seldom by over 0.3. Alloys and other metal-rich compounds of Cr are left out in r²SCAN+U, and one of them might lower the mixture.", "The magnetic order is undecided, since the states that were compared may fill their orbitals differently.", "In its magnetic order, a distortion shifts atoms by up to 0.03 Å, which is averaged out in the structure that is given."]}, "run_times": {"this_property": ["r²SCAN+U single point with band energies, 6 runs (14 atoms, 7×7×7 k-mesh, spin-polarised): from 13 s (bands at 1 k-point) to 45 s (bands at 320 k-points) on 16 vCPUs (AMD EPYC), summing to 3.1 min.", "BoltzTraP2, band interpolation and Boltzmann transport (14 atoms, 10 bands, 564 irreducible k-points): 9 s on 4 vCPUs (Intel Xeon).", "Together these used 51 vCPU-minutes."]}}